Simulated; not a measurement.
{"formula": "Rb2Sr2IrO6", "space_group": "C2/m", "property": "electric field gradients and quadrupole couplings", "method": {"name": "r²SCAN", "program": "dft", "known_error": "These runs use the DFT code's usual PAW data, as the ground state did."}, "notes": ["The gradients are for atoms at rest. Vzz is the tensor's principal value of largest size. A coupling is the size of eQVzz/h, for the isotope's tabulated quadrupole moment Q (Stone, IAEA, INDC(NDS)-0833, 2021). A site's number counts its element's sites in the structure's order.", "Spin–orbit coupling is left out, which can move the gradients at and beside Ir. In our tests it moved some heavy elements' by next to nothing, and Bi's in Bi₂Se₃ by over half.", "The gradients are those of the magnetic state, whose order, uneven filling of the orbitals or slight distortion can give a site a gradient or an asymmetry that the structure's symmetry forbids. Where it makes a site's atoms differ, the largest is given. An NQR line leaves out the hyperfine field of that order, which would split it.", "The gradient at Ir depends on how its open d shell is filled, which spin–orbit coupling, left out here, can change. In our tests on four salts of Fe with nearly degenerate d orbitals, the splittings were mostly 1.6 to 3 times too large.", "The remaining notes are on the crystal's structure and ground state.", "With spin–orbit coupling a gap in r²SCAN is usually too narrow, so it needn't be nearer the real one than the gap without.", "The magnetic orders were compared without spin–orbit coupling, which is strong on Ir, and can change which is lowest.", "r²SCAN can choose the wrong magnetic order, or give one to a crystal that really has none."], "caution": "The crystal's structure or ground state is in some doubt; see the notes after the results.", "values": {"sites": {"Rb": {"Vzz_1e21_V_per_m2": -10.1, "asymmetry": 0.12, "isotope": "87Rb", "quadrupole_coupling_size_MHz": 32.8, "highest_NQR_line_MHz": 16.4}, "Sr": {"Vzz_1e21_V_per_m2": 8.75, "asymmetry": 0.38, "isotope": "87Sr", "quadrupole_coupling_size_MHz": 64.5, "highest_NQR_line_MHz": 10.6}, "Ir": {"Vzz_1e21_V_per_m2": 1.17, "asymmetry": 0.2, "Vzz_axis": "at 47° to its shortest bond (to O)", "isotope": "191Ir", "quadrupole_coupling_size_MHz": 23.1, "highest_NQR_line_MHz": 11.6}, "O1": {"Vzz_1e21_V_per_m2": 8.62, "asymmetry": 0.0, "isotope": "17O", "quadrupole_coupling_size_MHz": 5.34, "highest_NQR_line_MHz": 1.6}, "O2": {"Vzz_1e21_V_per_m2": 8.59, "asymmetry": 0.02, "isotope": "17O", "quadrupole_coupling_size_MHz": 5.32, "highest_NQR_line_MHz": 1.6}}}, "structure": {"cell": {"a": 6.131, "b": 10.26, "c": 6.765, "beta": 106.01}, "sites": [["Rb", "4g", 0, 0.1668, 0], ["Sr", "4h", 0, 0.3374, 0.5], ["Ir", "2c", 0, 0, 0.5], ["O", "4i", 0.2079, 0, 0.3254], ["O", "8j", 0.1861, 0.137, 0.6675]], "relaxed_in": "r²SCAN", "starting_structure": "a calculated one from the Alexandria database"}, "ground_state": {"method": "r²SCAN", "program": "dft", "energy_above_hull_meV_per_atom": 43, "magnetic_order": "antiferromagnetic"}, "notes_on_the_results": {"notes": ["By Löwdin's projections in the DFT code, Ir's d orbitals hold 6.55 electrons, and dxy + dx²−y² − (dxz + dyz)/2 − dz² is −0.03, with z along the axis of Vzz. These counts move charge from anions to cations, so they compare only between sites with like neighbours, and to about 0.03 electron. A positive imbalance makes Vzz more positive, but uneven p orbitals, which aren't counted, often outweigh it.", "The gradient at Ir is less sure than the known error says.", "The remaining notes are on the crystal's structure and ground state.", "Without a U, the gap in r²SCAN of a compound with moments on an open d shell can be several times too narrow."]}, "run_times": {"this_property": ["r²SCAN single point with electric field gradients (22 atoms, 96 k-points, spin-polarised): 2.6 min on 4 vCPUs (Intel Xeon).", "r²SCAN single point (22 atoms, 96 k-points, spin-polarised): 75 s on 16 vCPUs (Intel Xeon).", "Together these used 31 vCPU-minutes."]}}